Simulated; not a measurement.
{"formula": "RbAuS3", "space_group": "C2/c", "property": "Bader charges", "method": {"name": "r²SCAN+rVV10, with Bader's analysis of the density", "program": "our DFT code", "known_error": "In our tests on over 100 crystals, our DFT code's and VASP's mean charges of an element differed by 0.01 e in the median, and by about 0.3 e at most, in perchlorates, where our DFT code's match a calculation with all the electrons."}, "notes": ["Sites are numbered by element in the order of the structure's list, and are given only where an element's atoms differ by 0.05 e or more.", "A Bader charge is not an oxidation state: in a salt it's usually smaller, and in an alloy it also counts how the atoms share the space.", "Our own script averages the atoms' charges, and gives any maximum of the density on a bond between two like atoms of a non-metal or metalloid to those atoms.", "The values leave out spin–orbit coupling.", "The remaining notes are on the crystal's structure and ground state.", "The gap in r²SCAN+rVV10 is typically 20 to 30% too narrow, by our tests."], "structure": {"cell": {"a": 6.262, "b": 12.578, "c": 7.169, "beta": 108.4}, "sites": [["Rb", "4e", 0, 0.1473, 0.25], ["Au", "4e", 0, 0.4217, 0.25], ["S", "4e", 0, 0.8104, 0.25], ["S", "8f", 0.2474, 0.4101, 0.0734]], "relaxed_in": "r²SCAN+rVV10", "starting_structure": "a calculated one, made by putting other elements into a structure from the Materials Project or the Crystallography Open Database and relaxing it with the learned potential PET-OMat"}, "values": {"mean_charges_e": {"Rb": 0.85, "Au": 0.05, "S": -0.3}, "charges_of_unlike_sites_e": {"S1": -0.16, "S2": -0.37}, "mean_basin_volumes_Å3": {"Rb": 27.7, "Au": 29.2, "S": 25.7}}, "ground_state": {"method": "r²SCAN+rVV10", "program": "our DFT code", "energy_above_hull_meV_per_atom": 34, "magnetic_order": "none"}, "run_times": {"this_property": ["Our DFT code, r²SCAN+rVV10 single point with Bader charges (10 atoms, 180 k-points): 5 s on 16 vCPUs (AMD EPYC)."]}}